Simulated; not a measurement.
{"molecule": "CrO2(OH)", "what": "How hydroxodioxochromium ionises, takes up an electron and breaks into ions, in the gas", "formula": "HCrO3", "ligands": {"OH": "hydroxo"}, "about": "Each species is calculated as one molecule in vacuum, in its lowest form found. Molecules are chosen to fill series, and some have never been made.", "series": ["The ions of MO2(OH), in the gas", "The ions of CrO2X, in the gas", "The ions of CrOₙ(OH), in the gas", "The ions of CrO2(OH)ₙ, in the gas", "Ions by the loss of O from MO2(OH), in the gas", "Ions by the loss of O from CrO2X, in the gas", "Ions by the loss of O from CrO2(OH)ₙ, in the gas", "Ions by the loss of OH from MO2(OH), in the gas", "Ions by the loss of X from CrO2X, in the gas", "Ions by the loss of OH from CrOₙ(OH), in the gas"], "method": {"program": "PySCF 2.15.1, with density fitting. Our own code converges most of its orbitals, by direct minimisation, moves the atoms, and does some of its sums in a faster order.", "structures": "Relaxed in ωB97X-D3(BJ) and def2-TZVP (def2-SVP on C and H past 12 atoms), with core potentials beyond Kr, and with diffuse s and p functions for an anion. Differences of its forces gave the harmonic vibrations. Hirshfeld's charges and spins rest on spherical, spin-restricted Hartree–Fock atoms in their ground configurations, with fractional fillings.", "search": "A neutral's shapes, conformers and spins were searched with the learned potential OrbMol-v2, and then with DFT. Each ion was relaxed in its likely spins, first in def2-SVP, from the neutral's structure, from forms that the potential proposed and, with up to 8 atoms, from stretched and bent ones. It's the lowest form that any start reached, even if its bonds changed. Other isomers weren't searched for, and may lie lower.", "energies": "Differences of single points on those structures, with all electrons and scalar relativity (X2C), in x2c-TZVPPall with diffuse s, p and d functions (on H, x2c-TZVPall with a diffuse s). Each electronic state is the lowest found in ωB97X-D3(BJ), and the other methods start from it. Open shells are unrestricted, and so is a singlet where that was found to lower it. The main method is ωB97M-V, whose VV10 term is added after convergence, and B2GP-PLYP is a double hybrid. Each species has the spin that is lowest in ωB97M-V, unless all three other functionals put another lower. PBE0, and r²SCAN more so, tend to spread a hole or an extra electron too widely, which makes such ions too stable. An anion counts only if it holds its electron, in ωB97M-V and at its own structure, since the energy of one that doesn't depends on the basis.", "CCSD(T)": "On BHandHLYP's determinant of the same state, in x2c-QZVPPall with diffuse s to f functions (on H, x2c-TZVPPall with diffuse s and p). The empty orbitals are cut to the natural ones with fillings over about 10⁻⁴, and MP2 adds the rest. The valence is correlated, with the outer core of groups 1 to 12 and the filled d shell of groups 13 and 14. It isn't extrapolated to a complete basis.", "shared_terms": "Every method's value includes the same spin–orbit shift, from two-component X2C with Boettger's screening, in a split-valence basis, with 30% exact and 70% non-collinear Slater exchange, whose spin part is scaled where a transition metal's spin would otherwise change. In tests that scaling itself lowered a state by up to 0.14 eV (2% of an ionisation energy), and which states had it isn't recorded. The shift can also miss much of a degenerate level's lowering, which matters most in small radicals of heavy metals. Adiabatic values and thresholds are for 0 K, with the same unscaled zero-point energies. Vertical ones have none. An affinity is positive where the anion lies below the neutral.", "neutrals_whose_search_was_refined_in_PBE0-D3(BJ)_in_dft": ["CrO2(OH)", "CrO2", "OH"]}, "checks_against_measurements": ["On 24 measured vertical ionisation energies of transition metals' compounds (d⁰ and d¹⁰ halides and oxides, metallocenes and two carbonyls), ωB97M-V is off by a mean of 0.22 eV (2.3%), which passes the limit of 5% that was set beforehand, as do its trends. It had no case like this one, so this counts as unchecked.", "On 23 measured adiabatic ionisation energies of transition metals' compounds (small oxides, carbonyls, Cp compounds and three monofluorides), ωB97M-V is off by a mean of 0.22 eV (2.9%), which passes the limit of 5% that was set beforehand, as do its trends. It had no case like this one, so this counts as unchecked.", "On 36 measured adiabatic electron affinities of transition metals' compounds (mostly oxides and carbonyls, with only two halides), ωB97M-V is off by a mean of 0.20 eV (9.8%), which passes the limit of 12% that was set beforehand, as do its trends. It had no case like this one, so this counts as unchecked.", "On 14 measured vertical detachment energies (two thirds of them of metal halides' closed-shell anions), ωB97M-V is off by a mean of 0.13 eV (2.7%), but that is too few to judge. It gave no value for 1 more. Its mean signed error is -2.0%, and its largest is 0.22 eV. Its differences between related molecules are 17% off, and 5 of the 5 that are clearly not zero have the right sign. The other methods' mean errors are PBE0-D3(BJ) 11.1% on 14, r²SCAN-D4 15.0% on 14, B2GP-PLYP-D3(BJ) 5.4% on 14, CCSD(T) 1.2% on 14.", "On 16 measured thresholds of dissociative ionisation (of halomethanes, three hydrides and three carbonyls), ωB97M-V is off by a mean of 0.25 eV (2.1%), which passes the limit of 3% that was set beforehand, as do its trends. It had no case like this one, so this counts as unchecked.", "Vertical affinities and the other thresholds have no check of their own."], "check_of_the_search": "120 of these molecules, of up to 25 atoms, were drawn at random and calculated again from other starts, with twice the search. Of 63 main-group ones, 59 kept their ionisation energies and adiabatic affinity within 0.05 eV (about 0.5% of an ionisation energy), and in 1 a value changed by over 0.2 eV or only one search found the ion. Of 57 with a transition metal, 54 kept their ionisation energies and adiabatic affinity within 0.05 eV (about 0.5% of an ionisation energy), and in none a value changed by over 0.2 eV or only one search found the ion.", "check_in_a_second_code": "Psi4 1.11 repeated ωB97M-V's single points for 56 small molecules drawn at random, from its own first guess and with no search for the electronic state. Of 99 adiabatic ionisation energies and affinities, 88 agree within 0.02 eV (about 0.2% of an ionisation energy, or 1% of an affinity), and 9 differ by over 0.1 eV. In 8 of those Psi4's total energies are the higher, as they would be if it stopped in a higher state. The median difference is 0.3 meV. ", "doubts": ["Some of these results are doubtful; see the notes after them."], "ionisation": {"vertical_ionisation_energy": {"eV": {"ωB97M-V": 10.79, "PBE0-D3(BJ)": 10.73, "r²SCAN-D4": 10.28, "B2GP-PLYP-D3(BJ)": 7.26, "CCSD(T)": 10.05}, "agreement": "They agree on its sign, and span 3.53 eV (33% of ωB97M-V's).", "of_which_eV": {"spin–orbit": 0.0}}, "adiabatic_ionisation_energy": {"eV": {"ωB97M-V": 10.44, "PBE0-D3(BJ)": 10.36, "r²SCAN-D4": 9.99, "B2GP-PLYP-D3(BJ)": 7.15, "CCSD(T)": 9.84}, "agreement": "They agree on its sign, and span 3.29 eV (32% of ωB97M-V's).", "of_which_eV": {"zero-point": 0.03, "spin–orbit": 0.0}}, "the_ion's_relaxation_from_the_neutral's_structure_in_ωB97M-V_eV": -0.39, "the_orbital_that_is_emptied_in_ωB97M-V": {"percent_on": {"Cr 3d": 66, "O 2p": 22, "Cr 4s": 8}, "rms_radius_Å": 1.1, "without_that_electron_it_is_a": "singlet"}}, "attachment": {"vertical_electron_affinity": {"eV": {"ωB97M-V": 2.3, "PBE0-D3(BJ)": 2.08, "r²SCAN-D4": 1.8, "B2GP-PLYP-D3(BJ)": 3.21, "CCSD(T)": 1.99}, "agreement": "They agree on its sign, and span 1.41 eV (61% of ωB97M-V's).", "of_which_eV": {"spin–orbit": 0.0}}, "adiabatic_electron_affinity": {"eV": {"ωB97M-V": 2.79, "PBE0-D3(BJ)": 2.68, "r²SCAN-D4": 2.29, "B2GP-PLYP-D3(BJ)": 3.88, "CCSD(T)": 2.53}, "agreement": "They agree on its sign, and span 1.59 eV (57% of ωB97M-V's).", "of_which_eV": {"zero-point": 0.04, "spin–orbit": 0.0}}, "anion's_vertical_detachment_energy": {"eV": {"ωB97M-V": 3.27, "PBE0-D3(BJ)": 3.13, "r²SCAN-D4": 2.63, "B2GP-PLYP-D3(BJ)": 2.15, "CCSD(T)": 3.23}, "agreement": "They agree on its sign, and span 1.12 eV (34% of ωB97M-V's).", "of_which_eV": {"spin–orbit": 0.0}}, "the_ion's_relaxation_from_the_neutral's_structure_in_ωB97M-V_eV": -0.45, "the_extra_electron's_orbital_in_the_relaxed_anion_in_ωB97M-V": {"percent_on": {"Cr 3d": 55, "O 2p": 39, "beyond the free atoms' filled and partly filled shells": 6}, "rms_radius_Å": 1.3, "without_that_electron_it_is_a": "doublet"}}, "breaking": {"a_threshold_is": "The least energy that an electron has to bring, for two parts at rest in their lowest forms. An ion can appear later than that, since no barrier or rate of breaking is calculated, and attachment happens only at the molecule's resonances, which aren't calculated either. A negative threshold means that the step gives out energy. To break a bond into neutrals or an ion pair, an electron usually has to excite the molecule first, which can take several eV more than the energy given. Only the breaks that are listed were calculated, and another, such as one within a ligand or the loss of H2 or HX, may need less.", "breaks": [{"parts": [{"species": "CrO(OH)", "name": "hydroxooxochromium", "spins": {"CrO(OH)": "quartet", "CrO(OH)⁺": "triplet", "CrO(OH)⁻": "quintet"}, "in_ωB97M-V_eV": {"adiabatic ionisation energy": 8.75, "adiabatic electron affinity": 1.19}}, {"species": "O", "name": "oxygen atom", "spins": {"O": "triplet", "O⁺": "quartet", "O⁻": "doublet"}, "in_ωB97M-V_eV": {"adiabatic ionisation energy": 13.79, "adiabatic electron affinity": 1.47}}], "thresholds": [{"bond dissociation energy at 0 K": "CrO2(OH) → CrO(OH) + O", "eV": {"ωB97M-V": 4.37, "PBE0-D3(BJ)": 4.38, "r²SCAN-D4": 5.26, "B2GP-PLYP-D3(BJ)": 3.72, "CCSD(T)": 4.98}, "agreement": "They agree on its sign, and span 1.54 eV (35% of ωB97M-V's).", "of_which_eV": {"zero-point": -0.11, "spin–orbit": 0.0}}, {"dissociative ionisation": "e⁻ + CrO2(OH) → CrO(OH)⁺ + O + 2 e⁻", "eV": {"ωB97M-V": 13.12, "PBE0-D3(BJ)": 13.15, "r²SCAN-D4": 13.98, "B2GP-PLYP-D3(BJ)": 12.32, "CCSD(T)": 13.64}, "agreement": "They agree on its sign, and span 1.66 eV (13% of ωB97M-V's).", "of_which_eV": {"zero-point": -0.09, "spin–orbit": 0.0}, "dissociation_energy_of_CrO2(OH)⁺_into_these_in_ωB97M-V_eV": 2.68}, {"dissociative ionisation": "e⁻ + CrO2(OH) → CrO(OH) + O⁺ + 2 e⁻", "eV": {"ωB97M-V": 18.16, "PBE0-D3(BJ)": 18.21, "r²SCAN-D4": 18.95, "B2GP-PLYP-D3(BJ)": 17.37, "CCSD(T)": 18.48}, "agreement": "They agree on its sign, and span 1.58 eV (9% of ωB97M-V's).", "of_which_eV": {"zero-point": -0.11, "spin–orbit": 0.0}, "dissociation_energy_of_CrO2(OH)⁺_into_these_in_ωB97M-V_eV": 7.72}, {"dissociative attachment": "e⁻ + CrO2(OH) → CrO(OH)⁻ + O", "eV": {"ωB97M-V": 3.18, "PBE0-D3(BJ)": 3.21, "r²SCAN-D4": 4.18, "B2GP-PLYP-D3(BJ)": 2.61, "CCSD(T)": 3.93}, "agreement": "They agree on its sign, and span 1.57 eV (49% of ωB97M-V's).", "of_which_eV": {"zero-point": -0.14, "spin–orbit": 0.0}, "dissociation_energy_of_CrO2(OH)⁻_into_these_in_ωB97M-V_eV": 5.97}, {"dissociative attachment": "e⁻ + CrO2(OH) → CrO(OH) + O⁻", "eV": {"ωB97M-V": 2.9, "PBE0-D3(BJ)": 3.02, "r²SCAN-D4": 3.77, "B2GP-PLYP-D3(BJ)": 2.35, "CCSD(T)": 3.58}, "agreement": "They agree on its sign, and span 1.42 eV (49% of ωB97M-V's).", "of_which_eV": {"zero-point": -0.11, "spin–orbit": 0.0}, "dissociation_energy_of_CrO2(OH)⁻_into_these_in_ωB97M-V_eV": 5.69}, {"ion pair": "e⁻ + CrO2(OH) → CrO(OH)⁺ + O⁻ + e⁻", "eV": {"ωB97M-V": 11.65, "PBE0-D3(BJ)": 11.79, "r²SCAN-D4": 12.5, "B2GP-PLYP-D3(BJ)": 10.94, "CCSD(T)": 12.24}, "agreement": "They agree on its sign, and span 1.56 eV (13% of ωB97M-V's).", "of_which_eV": {"zero-point": -0.09, "spin–orbit": 0.0}}]}, {"parts": [{"species": "CrO2", "name": "chromium dioxide", "spins": {"CrO2": "triplet", "CrO2⁺": "doublet", "CrO2⁻": "quartet"}, "in_ωB97M-V_eV": {"adiabatic ionisation energy": 9.87, "adiabatic electron affinity": 2.5}}, {"species": "OH", "name": "hydroxyl radical", "spins": {"OH": "doublet", "OH⁺": "triplet", "OH⁻": "singlet"}, "in_ωB97M-V_eV": {"adiabatic ionisation energy": 12.98, "adiabatic electron affinity": 1.7}}], "thresholds": [{"bond dissociation energy at 0 K": "CrO2(OH) → CrO2 + OH", "eV": {"ωB97M-V": 3.85, "PBE0-D3(BJ)": 3.83, "r²SCAN-D4": 4.38, "B2GP-PLYP-D3(BJ)": 2.68, "CCSD(T)": 4.22}, "agreement": "They agree on its sign, and span 1.70 eV (44% of ωB97M-V's).", "of_which_eV": {"zero-point": -0.16, "spin–orbit": 0.0}}, {"dissociative ionisation": "e⁻ + CrO2(OH) → CrO2⁺ + OH + 2 e⁻", "eV": {"ωB97M-V": 13.71, "PBE0-D3(BJ)": 13.72, "r²SCAN-D4": 13.88, "B2GP-PLYP-D3(BJ)": 11.36, "CCSD(T)": 13.6}, "agreement": "They agree on its sign, and span 2.52 eV (18% of ωB97M-V's).", "of_which_eV": {"zero-point": -0.15, "spin–orbit": 0.0}, "dissociation_energy_of_CrO2(OH)⁺_into_these_in_ωB97M-V_eV": 3.27}, {"dissociative ionisation": "e⁻ + CrO2(OH) → CrO2 + OH⁺ + 2 e⁻", "eV": {"ωB97M-V": 16.82, "PBE0-D3(BJ)": 16.78, "r²SCAN-D4": 17.37, "B2GP-PLYP-D3(BJ)": 15.61, "CCSD(T)": 17.15}, "agreement": "They agree on its sign, and span 1.76 eV (10% of ωB97M-V's).", "of_which_eV": {"zero-point": -0.2, "spin–orbit": 0.0}, "dissociation_energy_of_CrO2(OH)⁺_into_these_in_ωB97M-V_eV": 6.38}, {"dissociative attachment": "e⁻ + CrO2(OH) → CrO2⁻ + OH", "eV": {"ωB97M-V": 1.35, "PBE0-D3(BJ)": 1.32, "r²SCAN-D4": 1.87, "B2GP-PLYP-D3(BJ)": 0.49, "CCSD(T)": 1.79}, "agreement": "They agree on its sign, and span 1.38 eV (102% of ωB97M-V's).", "of_which_eV": {"zero-point": -0.17, "spin–orbit": 0.0}, "dissociation_energy_of_CrO2(OH)⁻_into_these_in_ωB97M-V_eV": 4.14}, {"dissociative attachment": "e⁻ + CrO2(OH) → CrO2 + OH⁻", "eV": {"ωB97M-V": 2.14, "PBE0-D3(BJ)": 2.25, "r²SCAN-D4": 2.77, "B2GP-PLYP-D3(BJ)": 0.94, "CCSD(T)": 2.44}, "agreement": "They agree on its sign, and span 1.83 eV (86% of ωB97M-V's).", "of_which_eV": {"zero-point": -0.15, "spin–orbit": 0.0}, "dissociation_energy_of_CrO2(OH)⁻_into_these_in_ωB97M-V_eV": 4.93}, {"ion pair": "e⁻ + CrO2(OH) → CrO2⁺ + OH⁻ + e⁻", "eV": {"ωB97M-V": 12.01, "PBE0-D3(BJ)": 12.15, "r²SCAN-D4": 12.27, "B2GP-PLYP-D3(BJ)": 9.63, "CCSD(T)": 11.82}, "agreement": "They agree on its sign, and span 2.64 eV (22% of ωB97M-V's).", "of_which_eV": {"zero-point": -0.15, "spin–orbit": 0.0}}]}], "notes": ["In ωB97M-V the lowest dissociative ionisation here is e⁻ + CrO2(OH) → CrO(OH)⁺ + O + 2 e⁻, at 13.12 eV. Another is lower in r²SCAN-D4, B2GP-PLYP-D3(BJ) and CCSD(T).", "In ωB97M-V the lowest dissociative attachment here is e⁻ + CrO2(OH) → CrO2⁻ + OH, at 1.35 eV. It's the lowest in the other methods too."]}, "structures": [{"species": "CrO2(OH)", "spin": "doublet", "⟨S²⟩_in_ωB97M-V": 0.78, "in_ωB97X-D3(BJ)": {"parts": [{"part": "Cr", "count": 1, "Hirshfeld_charge_e": 0.82, "Hirshfeld_spin": 1.12}, {"part": "O", "count": 2, "distances_Å": {"Cr–O": 1.556}, "Hirshfeld_charge_e": -0.33, "Hirshfeld_spin": -0.07}, {"part": "OH", "count": 1, "distances_Å": {"Cr–O": 1.752}, "Hirshfeld_charge_e": -0.15, "Hirshfeld_spin": 0.0}], "angles_degrees": {"O–Cr–O": [117, 121, 122]}, "zero_point_energy_eV": 0.536, "harmonic_wavenumbers_cm⁻¹": "44 244 363 540 590 778 1101 1108 3884", "atoms_Å": "Cr 0.000 0.000 0.000; O 0.260 0.479 -1.457; O 0.248 1.033 1.138; O -0.466 -1.657 0.323; H -0.602 -2.019 1.204"}}, {"species": "CrO2(OH)⁺", "spin": "singlet", "spins_relaxed": ["singlet", "triplet"], "starts_relaxed": {"by the learned potential": 26, "by DFT": 8}, "in_ωB97X-D3(BJ)": {"parts": [{"part": "Cr", "count": 1, "Hirshfeld_charge_e": 1.17}, {"part": "O", "count": 2, "distances_Å": {"Cr–O": 1.517}, "Hirshfeld_charge_e": -0.11}, {"part": "OH", "count": 1, "distances_Å": {"Cr–O": 1.687}, "Hirshfeld_charge_e": 0.06}], "angles_degrees": {"O–Cr–O": [110, 112, 115]}, "zero_point_energy_eV": 0.57, "harmonic_wavenumbers_cm⁻¹": "230 307 429 537 701 890 1184 1196 3723", "atoms_Å": "Cr 0.000 0.000 0.000; O 0.696 0.369 -1.296; O 0.708 0.666 1.163; O -0.211 -1.668 0.144; H -0.111 -2.214 0.945"}}, {"species": "CrO2(OH)⁻", "spin": "triplet", "⟨S²⟩_in_ωB97M-V": 2.04, "spins_relaxed": ["singlet", "triplet"], "electronic_energies_of_other_low_spins_over_this_one_eV": {"singlet": {"ωB97M-V": 0.22, "PBE0-D3(BJ)": 0.28, "r²SCAN-D4": 0.14, "B2GP-PLYP-D3(BJ)": 0.26, "note": "This is a mixture of spins (⟨S²⟩ is 0.68 in ωB97M-V), so the pure singlet's gap may differ much."}}, "starts_relaxed": {"by the learned potential": 44, "by DFT": 14}, "in_ωB97X-D3(BJ)": {"parts": [{"part": "Cr", "count": 1, "Hirshfeld_charge_e": 0.5, "Hirshfeld_spin": 2.02}, {"part": "O", "count": 2, "distances_Å": {"Cr–O": 1.611}, "Hirshfeld_charge_e": -0.55, "Hirshfeld_spin": -0.05}, {"part": "OH", "count": 1, "distances_Å": {"Cr–O": 1.888}, "Hirshfeld_charge_e": -0.39, "Hirshfeld_spin": 0.08}], "angles_degrees": {"O–Cr–O": [115, 117, 128]}, "zero_point_energy_eV": 0.498, "harmonic_wavenumbers_cm⁻¹": "154 207 211 305 603 684 978 991 3906", "atoms_Å": "Cr 0.000 0.000 0.000; O 0.162 0.231 -1.586; O 0.214 1.082 1.180; O -0.488 -1.731 0.574; H -0.523 -1.770 1.532"}}], "notes_on_the_results": {"doubts": ["ωB97M-V is 0.75 eV from CCSD(T) for e⁻ + CrO2(OH) → CrO(OH)⁻ + O (and over 0.35 eV for the adiabatic ionisation energy, the vertical ionisation energy and 6 more thresholds), so the main value is unsure.", "CCSD(T) is unsure, since its triples move it by 1.55 eV for e⁻ + CrO2(OH) → CrO(OH)⁻ + O (and over 0.6 eV for the adiabatic ionisation energy, the vertical ionisation energy and 7 more thresholds).", "The double hybrid lies 3.02 eV outside the other functionals' range for the vertical ionisation energy (and over 0.6 eV for the vertical electron affinity, the adiabatic electron affinity, the adiabatic ionisation energy and 10 thresholds). Either side may be wrong, as where one determinant describes a species badly.", "In the reference determinant of CCSD(T), CrO2(OH) is a mixture of spins (⟨S²⟩ is 1.05, against 0.75 for a pure doublet), which makes CCSD(T) and B2GP-PLYP-D3(BJ) less sure.", "In the reference determinant of CCSD(T), CrO(OH)⁺ is a mixture of spins (⟨S²⟩ is 2.19, against 2.00 for a pure triplet), which makes CCSD(T) and B2GP-PLYP-D3(BJ) less sure.", "In the reference determinant of B2GP-PLYP-D3(BJ), CrO2 is a mixture of spins (⟨S²⟩ is 2.19, against 2.00 for a pure triplet), which makes B2GP-PLYP-D3(BJ) less sure.", "In ωB97M-V, CrO2(OH)⁻ at the neutral's structure is a mixture of spins (⟨S²⟩ is 0.34, against 0.00 for a pure singlet), and no energy is corrected for that.", "In the reference determinant of CCSD(T), CrO2(OH) at the anion's structure is a mixture of spins (⟨S²⟩ is 1.79, against 0.75 for a pure doublet), which makes CCSD(T) less sure.", "In B2GP-PLYP-D3(BJ) the adiabatic affinity is above the vertical detachment energy, by up to 1.69 eV in electronic energy, which a method's own lowest structures and states couldn't give. These are single points on ωB97X-D3(BJ)'s, so at least one of the two values is poor there."]}, "run_times": ["ωB97X-D3(BJ) relaxations of a neutral species, with its vibrations, and its single points in four functionals and with spin–orbit coupling, and its ions at that structure, its Hartree–Fock orbitals and its dipole in small fields, in PySCF, 5 runs (1 to 5 atoms): 21 to 734 s each on 4 vCPUs (AMD EPYC).", "CCSD(T) in a quadruple-zeta basis, in PySCF, 6 runs (5 atoms): 103 to 851 s each on 16 vCPUs (AMD EPYC).", "search over the ions' shapes, conformers and spins, with the learned potential OrbMol-v2, 3 runs (3 to 5 atoms): 19 to 29 s each on 4 vCPUs (AMD EPYC).", "ωB97X-D3(BJ) relaxations of a cation, with its vibrations, and its single points in four functionals and with spin–orbit coupling, in PySCF, 5 runs (1 to 5 atoms): 7 to 393 s each on 4 vCPUs (AMD EPYC).", "ωB97X-D3(BJ) relaxations of an anion, with its vibrations, and its single points in four functionals and with spin–orbit coupling, in PySCF, 5 runs (1 to 5 atoms): 10 to 704 s each on 4 vCPUs (AMD EPYC).", "search over shapes, conformers and spins, with the learned potential OrbMol-v2 (4 atoms): 24 s on 4 vCPUs (AMD EPYC).", "CCSD(T) in a quadruple-zeta basis, in PySCF, 9 runs (3 to 4 atoms): 107 to 533 s each on 8 vCPUs (AMD EPYC, Intel Xeon).", "CCSD(T) in a quadruple-zeta basis, in PySCF, 6 runs (1 to 2 atoms): 5 to 10 s each on 4 vCPUs (AMD EPYC).", "a repeat of two charges' ωB97M-V single points, for the orbital between them, in PySCF (5 atoms): 68 s on 4 vCPUs (AMD EPYC)."]}